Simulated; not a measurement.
{"material": "amorphous Hf₈₀Si₁₂Y₈ oxynitride with 34% N", "family": "amorphous high-κ oxides", "design": {"base": "Hf", "second": "Si", "second_percent": 12, "third": "Y", "third_percent": 8, "fourth": null, "fourth_percent": 0, "nitrogen": 34}, "nominal_atomic_percent": {"Hf": 29.9, "N": 21.29, "O": 41.33, "Si": 4.49, "Y": 2.99}, "method": "One cell of this glass, which learned potentials quenched from the melt and DFT then relaxed. One cell's values scatter about the glass's. Springs kept the hot anions from pairing. So fast a quench leaves more disorder than a real glass has, and the composition may really crystallise or unmix. VASP then calculated the cells in r²SCAN+rVV10 at one k-point, without spin. A cell counts as relaxed if no force is over 0.15 eV/Å. A learned potential proposes how the ions follow a strain or a field, and directions in which it slides are pinned. That can leave one cell's modulus a fifth too high. The moduli are Voigt's averages, an upper bound. Neighbours are counted within 1.32 times the cation's usual distance to its three nearest anions, and their means are over the cations. The mean bond length averages each kind of bond's median. The formation energy is from the elements' crystals and molecules, whose runs had their own cutoff and k-meshes, with no correction. The electrons' responses are plain r²SCAN's. The spectrum is of independent electrons on a finer mesh, with the empty bands raised by HSE06's shift. Tauc's line is fitted where α is 30,000 to 200,000 per cm, and no gap is given where it ends well below the cells' lowest transitions. The index is at 633 nm, from ε∞ in a finite field, with that spectrum's dispersion.", "check_against_measurements": {"summary": "Against measurements on dense films and bulk glasses of oxides and oxynitrides, this method's mean error, and its root-mean-square error in a change, were: density 1% low and 5% (45 cases); Young's modulus 18% low and 21% (29 cases); index 1% high and 3% (34 cases); dielectric constant κ 3% low and 37% (76 cases); Tauc gap 13% low and 23% (31 cases, and 1 with no value). Over amorphous materials of all sorts, they were 1% high and 2% for 50 bond lengths, and 1% high and 13% for 53 coordination numbers. No formation energy or thermal conductivity was compared.", "properties": {"density": {"bar": "met", "least_change_taken_as_resolved": "12%"}, "Young's modulus": {"bar": "missed, with an error in a change of 21% (23% among films), against a bar of 11% and 64% for predicting no change", "least_change_taken_as_resolved": "26%"}, "refractive index": {"bar": "missed, with an error in a change of 4.1% among films, against a bar of 3.5% and 19% for predicting no change", "least_change_taken_as_resolved": "7%"}, "dielectric constant κ": {"bar": "missed, with an error in a change of 37% (45% among films), against a bar of 15% and 90% for predicting no change", "least_change_taken_as_resolved": "57%"}, "Tauc gap": {"bar": "missed, with an error in a change of 23%, against a bar of 9% and 39% for predicting no change", "least_change_taken_as_resolved": "26%"}, "mean bond length": {"bar": "missed, with an error in a change of 2.7% among films, against a bar of 2% and 22% for predicting no change", "least_change_taken_as_resolved": "4%"}, "mean coordination number": {"bar": "missed, with an error in a change of 13% (15% among films), against a bar of 10% and 69% for predicting no change", "least_change_taken_as_resolved": "17%"}}}, "atoms_in_the_cell": {"Hf": 30, "N": 21, "O": 41, "Si": 4, "Y": 3}, "density_g_per_cm3": 9.158, "youngs_modulus_gpa": 157.832, "mean_coordination": 6.081, "mean_bond_length_angstrom": 2.125, "formation_energy_ev_per_atom": -2.945, "static_dielectric_constant": 24.773, "refractive_index": 2.329, "tauc_gap_ev": 3.329, "bulk_modulus_gpa": 146.046, "shear_modulus_gpa": 59.79, "electronic_dielectric_constant": 5.159, "hse06_gap_between_levels_at_gamma_ev": 3.496, "failures": [], "structure_from_the_learned_potential": {"cubic_cell_side_angstrom": 10.677, "positions_angstrom": {"Hf": [[4.145, 4.837, 3.283], [9.471, 5.12, 7.519], [3.456, 10.051, 8.569], [4.978, 9.308, 5.103], [6.272, 0.921, 9.012], [2.083, 2.173, 2.845], [6.372, 1.784, 3.342], [5.092, 5.721, 6.347], [7.702, 8.908, 3.215], [8.458, 10.422, 0.637], [1.523, 2.832, 7.83], [10.394, 8.444, 5.561], [5.452, 7.613, 9.307], [10.259, 1.354, 5.155], [2.301, 7.764, 0.311], [5.761, 6.978, 1.892], [8.423, 7.325, 10.676], [3.474, 4.402, 10.651], [5.343, 9.847, 1.237], [7.695, 5.613, 4.128], [6.644, 4.379, 9.728], [10.123, 7.097, 2.778], [10.467, 10.032, 8.477], [7.499, 3.083, 6.167], [2.117, 10.325, 5.663], [0.509, 5.225, 10.211], [1.851, 0.894, 10.645], [4.225, 2.033, 5.742], [9.303, 2.525, 9.958], [1.865, 7.051, 7.461]], "N": [[8.766, 7.656, 4.562], [0.937, 7.077, 4.464], [5.297, 2.803, 9.975], [7.824, 6.738, 2.334], [6.796, 1.255, 7.039], [3.879, 0.04, 6.633], [2.963, 2.616, 0.881], [1.437, 8.404, 2.221], [9.577, 9.208, 2.136], [9.127, 10.002, 6.852], [5.571, 8.777, 3.114], [1.231, 0.518, 1.864], [5.658, 5.842, 4.262], [7.5, 3.477, 3.923], [0.269, 10.204, 4.345], [3.971, 0.289, 10.501], [2.229, 5.764, 0.639], [1.21, 9.047, 7.121], [4.392, 8.042, 0.457], [7.056, 8.725, 0.887], [3.047, 8.89, 4.603]], "O": [[9.614, 3.39, 6.115], [3.414, 6.731, 3.008], [6.599, 0.469, 0.251], [7.696, 5.433, 6.298], [0.734, 1.149, 6.725], [5.515, 7.744, 6.467], [1.719, 9.655, 9.849], [5.295, 5.648, 8.523], [2.667, 1.259, 4.472], [5.505, 9.711, 8.74], [7.845, 3.613, 8.291], [7.086, 9.6, 5.357], [2.601, 3.197, 6.235], [0.188, 1.141, 9.44], [6.555, 6.251, 10.651], [0.02, 3.585, 0.599], [0.213, 2.563, 3.707], [10.473, 3.67, 8.709], [10.182, 6.509, 0.862], [8.256, 1.245, 5.045], [9.481, 9.102, 9.958], [0.789, 5.242, 7.038], [1.149, 7.029, 9.313], [7.406, 7.777, 8.852], [8.324, 0.845, 9.304], [9.155, 5.755, 9.403], [5.493, 3.628, 6.372], [4.93, 4.973, 1.468], [7.458, 0.227, 2.654], [5.02, 1.331, 1.91], [9.808, 5.173, 3.537], [5.411, 0.678, 4.63], [9.267, 1.504, 1.083], [4.6, 2.965, 3.907], [2.236, 4.169, 3.351], [2.637, 1.427, 8.651], [3.197, 6.026, 6.242], [7.941, 3.665, 0.377], [2.247, 4.254, 9.116], [3.496, 7.94, 8.492], [9.825, 7.125, 7.058]], "Si": [[2.303, 7.751, 3.606], [0.462, 9.856, 2.599], [4.451, 1.813, 0.442], [7.775, 0.147, 6.221]], "Y": [[9.266, 3.409, 2.265], [7.716, 7.883, 6.755], [0.879, 4.732, 4.902]]}}, "structure_relaxed_by_dft": {"cubic_cell_side_angstrom": 10.662, "positions_angstrom": {"Hf": [[4.152, 4.84, 3.236], [9.437, 5.096, 7.514], [3.442, 10.041, 8.573], [4.977, 9.289, 5.116], [6.255, 0.942, 9.003], [2.183, 2.215, 2.864], [6.345, 1.757, 3.343], [5.07, 5.687, 6.356], [7.699, 8.903, 3.212], [8.449, 10.401, 0.63], [1.47, 2.814, 7.82], [10.385, 8.409, 5.547], [5.434, 7.606, 9.256], [10.253, 1.369, 5.136], [2.305, 7.773, 0.262], [5.733, 6.994, 1.873], [8.42, 7.321, 10.644], [3.545, 4.444, 10.54], [5.337, 9.846, 1.224], [7.685, 5.598, 4.122], [6.682, 4.413, 9.737], [10.13, 7.087, 2.758], [10.45, 10.066, 8.455], [7.48, 3.056, 6.157], [2.11, 10.292, 5.671], [0.527, 5.2, 10.209], [1.85, 0.944, 10.636], [4.172, 2.024, 5.74], [9.281, 2.521, 9.954], [1.818, 7.02, 7.46]], "N": [[8.758, 7.643, 4.565], [0.949, 7.056, 4.431], [5.331, 2.818, 9.954], [7.802, 6.751, 2.349], [6.817, 1.233, 7.032], [3.874, 0.037, 6.632], [2.993, 2.671, 0.852], [1.46, 8.404, 2.195], [9.585, 9.201, 2.134], [9.104, 9.926, 6.833], [5.555, 8.782, 3.122], [1.291, 0.555, 1.892], [5.636, 5.806, 4.298], [7.466, 3.455, 3.933], [0.276, 10.184, 4.343], [3.978, 0.32, 10.46], [2.267, 5.769, 0.599], [1.19, 9.031, 7.13], [4.398, 8.063, 0.437], [7.05, 8.73, 0.888], [3.042, 8.861, 4.618]], "O": [[9.609, 3.363, 6.112], [3.455, 6.74, 2.972], [6.604, 0.494, 0.237], [7.672, 5.409, 6.299], [0.672, 1.097, 6.757], [5.505, 7.712, 6.553], [1.697, 9.683, 9.855], [5.204, 5.586, 8.58], [2.635, 1.237, 4.5], [5.492, 9.706, 8.725], [7.83, 3.589, 8.287], [7.068, 9.57, 5.331], [2.523, 3.174, 6.197], [0.216, 1.206, 9.418], [6.548, 6.286, 10.628], [0.043, 3.559, 0.611], [0.267, 2.567, 3.711], [10.438, 3.678, 8.714], [10.16, 6.476, 0.855], [8.253, 1.218, 5.02], [9.462, 9.096, 9.933], [0.782, 5.2, 7.045], [1.087, 7.019, 9.3], [7.397, 7.747, 8.824], [8.345, 0.832, 9.28], [9.077, 5.715, 9.396], [5.456, 3.591, 6.357], [4.961, 4.973, 1.436], [7.429, 0.234, 2.629], [5.004, 1.325, 1.895], [9.77, 5.164, 3.531], [5.378, 0.675, 4.644], [9.28, 1.485, 1.086], [4.49, 2.928, 3.851], [2.23, 4.215, 3.325], [2.646, 1.431, 8.613], [3.179, 6.002, 6.248], [7.941, 3.664, 0.417], [2.232, 4.227, 9.086], [3.432, 7.914, 8.539], [9.836, 7.084, 7.05]], "Si": [[2.322, 7.745, 3.579], [0.491, 9.862, 2.586], [4.459, 1.839, 0.424], [7.777, 0.124, 6.203]], "Y": [[9.276, 3.376, 2.28], [7.721, 7.856, 6.741], [0.882, 4.71, 4.902]]}}, "run_times": ["melt and quench on the learned potential PET-MAD-S 1.6 (with VASP's single points, to correct its pressure), 6 runs (99 atoms): 4,482 to 7,020 s each on 4 vCPUs (AMD EPYC, Intel Xeon).", "r²SCAN+rVV10 relaxation in VASP, 6 runs (99 atoms): 401 to 984 s each on 16 vCPUs (AMD EPYC, Intel Xeon).", "r²SCAN response to a field in VASP, 4 runs (99 atoms): 1,060 to 2,774 s each on 16 vCPUs (AMD EPYC, Intel Xeon).", "r²SCAN+rVV10 force constants in VASP, 4 runs (99 atoms): 533 to 1,058 s each on 16 vCPUs (AMD EPYC, Intel Xeon).", "r²SCAN+rVV10 elastic constants in VASP, 6 runs (99 atoms): 1,027 to 1,547 s each on 16 vCPUs (AMD EPYC, Intel Xeon).", "HSE06 levels in VASP, 4 runs (99 atoms): 301 to 418 s each on 16 vCPUs (AMD EPYC).", "r²SCAN optical spectrum in VASP, 4 runs (99 atoms): 500 to 903 s each on 16 vCPUs (AMD EPYC, Intel Xeon)."]}